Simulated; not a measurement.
{"formula": "Li2In2TeSe3", "space_group": "C2", "property": "spin–orbit splittings at the band edges", "method": {"name": "r²SCAN with spin–orbit coupling", "program": "dft", "known_error": "In our tests on 11 semiconductors with no atom heavier than tellurium, r²SCAN's split-off energies were typically 5% under the measured ones (in Carrier and Wei, arXiv:cond-mat/0403409), while its gaps are usually too narrow, and its spin splittings have had only one test against measurement (Sakano et al., arXiv:1205.3005)."}, "notes": ["The bands, and so the gap, were made self-consistent with spin–orbit coupling, with no atom moved.", "The remaining notes are on the crystal's structure and ground state.", "The gap in r²SCAN+rVV10 is typically 20 to 30% too narrow, by our tests.", "With spin–orbit coupling a gap in r²SCAN+rVV10 is usually too narrow, so it needn't be nearer the real one than the gap without."], "values": {"r²SCAN_gap_without_the_coupling_eV": 1.99, "r²SCAN_gap_with_the_coupling_eV": 1.87, "valence_top_at": "Γ", "conduction_bottom_at": "Γ", "valence_split_off_energy_eV": 0.52, "valence_spin_splitting_meV": 0, "valence_spin_splitting_coefficient_α_eV_Å": 0.2, "conduction_spin_splitting_meV": 0, "conduction_spin_splitting_coefficient_α_eV_Å": 0.24}, "structure": {"cell": {"a": 13.285, "b": 6.017, "c": 6.141, "beta": 116.66}, "sites": [["Li", "4c", 0.1364, 0, 0.8675], ["In", "4c", 0.1261, 0.4723, 0.3833], ["Te", "2a", 0, 0.7527, 0], ["Se", "2b", 0, 0.2173, 0.5], ["Se", "4c", 0.2495, 0.7275, 0.7496]], "relaxed_in": "r²SCAN+rVV10", "starting_structure": "a calculated one from the Open Quantum Materials Database"}, "ground_state": {"method": "r²SCAN+rVV10", "program": "dft", "energy_above_hull_meV_per_atom": 6, "magnetic_order": "none"}, "notes_on_the_results": {"notes": ["Without the coupling, the valence edge at Γ has three levels within 237 meV. With it, the second pair of levels there lies 156 meV lower than the first, and the third 621 meV lower. That fits one threefold level which the crystal field has split, with a split-off energy of 517 meV, though the levels' orbitals weren't examined.", "Without the coupling, the conduction edge isn't a threefold level that lies clear of the other bands, so it gets no split-off energy.", "Spins at the valence edge: the band's two branches lie within 1 meV of each other. Near Γ they part by 2αk, with a linear coefficient α of 0.20 eV Å roughly along [1 0 0] and 0.06 across it. The spins keep mostly to one axis, roughly along [1 0 3]. Their component along it makes up 94% of their squared length, with each direction of k weighted by its splitting squared. But the spin–orbit field that splits the branches keeps less to one axis than the spins do, since they follow it more fully along some axes than along others. The field's share, which is the largest α² over the sum of α² along α's three principal axes, is 88%, and counts as the overall share. Rashba's pattern makes up 66% of the spins' squared length, with the same weights.", "Spins at the conduction edge: the band's two branches lie within 1 meV of each other. Near Γ they part by 2αk, with a linear coefficient α of 0.24 eV Å along [3 0 −1], 0.17 roughly along [1 0 3], and next to nothing at right angles to both. The spins circle round the point at right angles to k, in Rashba's pattern. Their component along any one axis makes up at most 66% of their squared length, with each direction of k weighted by its splitting squared. Rashba's pattern makes up 95% of the spins' squared length, with the same weights."]}, "run_times": {"this_property": ["r²SCAN single point, 2 runs (8 atoms): 7 s (48 k-points) and 36 s (200 k-points) on 4 vCPUs (Intel Xeon).", "r²SCAN single point with band energies, 2 runs (8 atoms, 48 k-points): 7 s (bands at 5 k-points) and 15 s (bands at 88 k-points) on 4 vCPUs (AMD EPYC).", "r²SCAN+SOC single point with band energies (8 atoms, 48 k-points, with a search for the band edges over many further k-points): 19 s on 16 vCPUs (AMD EPYC).", "Together these used 9.4 vCPU-minutes."]}}